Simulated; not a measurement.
{"formula": "TlAgSe2", "space_group": "P6_3/mcm", "property": "relaxed structure and ground state", "method": {"name": "vdW-DF2", "program": "VASP 6.6.1", "in_general": "The crystal is relaxed with density functional theory in VASP, a plane-wave PAW code, using vdW-DF2, a nonlocal van der Waals functional, with spin. DFT starts from a learned potential's guess (PET-MAD or PET-OMat) where that lies near the starting structure, and from the starting structure too where the guess goes far. A few collinear magnetic orders are tried wherever a moment survives, and the relaxation keeps the starting symmetry unless such an order lowers it. All this is at 0 K, for perfectly ordered crystals, without zero-point energy, spin–orbit coupling or a Hubbard U. VASP gives the energies, forces and stresses, and our own optimiser moves the atoms and the cell, with the stress corrected for the finite cutoff."}, "caution": "Some of these results are doubtful; see the notes after them.", "structure": {"cell": {"a": 10.763, "c": 7.993}, "sites": [["Tl", "2a", 0, 0, 0.25], ["Tl", "4c", "1/3", "2/3", 0.25], ["Ag", "6g", 0.2829, 0, 0.25], ["Se", "12i", 0.194, 0.388, 0]], "relaxed_in": "vdW-DF2", "starting_structure": "a measured one from the Crystallography Open Database", "before_relaxation": {"space_group": "P-31m", "cell": {"a": 9.7, "c": 8.25}, "sites": [["Tl", "2e", 0, 0, 0.242], ["Tl", "4h", "1/3", "2/3", 0.242], ["Ag", "6k", 0.35, 0, 0.242], ["Se", "6i", 0.142, 0.858, 0], ["Se", "6j", 0.142, 0.858, 0.5]]}}, "values": {"volume_Å3_per_atom": 33.41, "density_g_per_cm3": 5.84, "formation_energy_eV_per_atom": 0.028, "band_gap_eV": 0.0, "magnetic_order": "none"}, "measured": ["The calculation began from the structure of COD 1509541 (Kristallografiya 10 199 1965)."], "notes_on_the_results": {"notes": ["Relaxed TlAgSe₂: space group P6_3/mcm, 24 atoms in the primitive cell, 33.41 Å³ per atom, 5.84 g/cm³", "The crystal began in space group P-31m with 24 atoms in the primitive cell, and ended within 0.03 Å of this higher symmetry.", "Neighbours: Tl1 has 3 Ag at 3.04 Å [trigonal plane]. Tl2 has 6 Se at 3.28 Å [TlSe₆ trigonal prism]. Ag has 4 Se at 2.70 Å and 1 Tl at 3.04 Å [AgSe₄, flat, with angles of 84, 96 and 176°]. Se has 2 Ag at 2.70 Å (137° apart) and 2 Tl at 3.28 Å. The shortest Tl–Tl distance is 4.00 Å.", "DFT ends in this structure both from the starting structure and from a learned potential's guess.", "Formation energy: 0.028 eV per atom, from hcp Tl (space group P6_3/mmc), fcc Ag (space group Fm-3m) and trigonal Se (space group P3_121).", "Magnetism: no moments. No lower state came from starting with parallel spins.", "Band gap (vdW-DF2): none, so it is a metal. The density of states at the Fermi level, averaged over about 0.1 eV, is 0.97 per eV per atom."], "on_the_method": {"caveats": ["This structure dates from 1965 and is probably wrong: it has flat rings of six Se, and most of its Tl has no bond to Se."]}}, "run_times": {"this_calculation": ["The learned potential PET-MAD, first guess at the structure, which DFT may not use (24 atoms): 13 s on 4 vCPUs (AMD EPYC).", "VASP, vdW-DF2 single point, 4 runs (24 atoms, light settings): from 1.7 min (12 k-points, spin-polarised) to 4.3 min (36 k-points, spin-polarised) on 32 vCPUs, summing to 10 min.", "The learned potential PET-OMat, finite-difference Hessian to precondition DFT's relaxation, 5 runs (24 atoms): 8 to 11 s each on 4 vCPUs (AMD EPYC), summing to 48 s.", "VASP, vdW-DF2 relaxation, 5 runs (24 atoms): from 11 min (12 k-points, 6 steps) to 41 min (12 k-points, 26 steps) on 32 vCPUs (AMD EPYC), summing to 2.0 h.", "VASP, vdW-DF2 single point with band energies (24 atoms, 80 k-points, bands at 44 k-points): 11 min on 32 vCPUs (AMD EPYC).", "Together these used 74 vCPU-hours."]}}